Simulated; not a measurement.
{"formula": "SrLaB12", "space_group": "P4/mmm", "property": "relaxed structure and formation energy", "method": {"name": "r²SCAN", "program": "dft", "known_error": "On alloys and other crystals with few anions or none in our tests, it missed measured formation enthalpies by 0.05 eV per atom and volumes by 1.5% on average. Its competing phases and elements may have used one too. Put on one zero, their energies agreed within 0.13 meV per atom in nine of ten, but about one magnetic run in fifty ended in another state."}, "notes": ["A learned potential took the relaxation's first steps, and DFT finished it. No distortion of lower symmetry was looked for, except any that an order of spins or orbitals brings, so the crystal may be unstable against one.", "The hull is built from a list of measured and predicted phases of these elements, in the same method. Most of those were relaxed by a learned potential and then loosely by DFT, which in a few left the potential's cell as it was.", "The states at the Fermi level are averaged over about 0.1 eV.", "A label such as B1 counts that element's sites, in the structure's order.", "Our list of phases has no other structure of this formula, so none was compared.", "The relaxed crystal is itself among the listed phases, one from the Materials Project."], "values": {"formation_energy_eV_per_atom": -0.581, "energy_above_hull_meV_per_atom": 0, "cohesive_energy_eV_per_atom": 6.3, "band_gap_eV": 0.0, "states_at_fermi_level_per_eV_per_atom": 0.08, "unenhanced_sommerfeld_coefficient_mJ_per_K2_per_mol_of_atoms": 0.18, "density_g_per_cm3": 4.09, "volume_Å3_per_atom": 10.34, "magnetic_order": "none", "dimensions_of_bonding": 3, "is_polar": false, "nearest_neighbours_Å": {"B–B": 1.67, "La–B": 3.06, "Sr–B": 3.06}, "neighbours": {"Sr": "24 B (8 at 3.06 and 16 at 3.07 Å)", "La": "24 B at 3.06 Å", "B1": "5 B (1 at 1.69 and 4 at 1.76 Å) and 4 Sr at 3.06 Å", "B2": "5 B (1 at 1.67 and 4 at 1.76 Å) and 4 La at 3.06 Å", "B3": "5 B (1 at 1.68 and 4 at 1.76 Å), 2 La at 3.06 Å and 2 Sr at 3.07 Å"}, "lowest_mixture_of_other_formulas": [{"formula": "SrLa2B18", "space_group": "P4/mmm", "share_of_atoms": 0.6, "formation_energy_eV_per_atom": -0.597, "structure_is_by_analogy": true}, {"formula": "Sr3LaB24", "space_group": "Cmmm", "share_of_atoms": 0.4, "formation_energy_eV_per_atom": -0.557, "structure_is_by_analogy": true}], "energy_above_that_mixture_meV_per_atom": 0}, "structure": {"cell": {"a": 4.166, "c": 8.34}, "sites": [["Sr", "1a", 0, 0, 0], ["La", "1b", 0, 0, 0.5], ["B", "2h", 0.5, 0.5, 0.1013], ["B", "2h", 0.5, 0.5, 0.3997], ["B", "8t", 0.2015, 0.5, 0.2507]], "relaxed_in": "r²SCAN", "before_relaxation": {"source": "a calculated one from the Materials Project", "space_group": "P4/mmm", "cell": {"a": 4.167, "c": 8.342}, "sites": [["Sr", "1a", 0, 0, 0], ["La", "1b", 0, 0, 0.5], ["B", "2h", 0.5, 0.5, 0.1012], ["B", "2h", 0.5, 0.5, 0.3999], ["B", "8t", 0.2014, 0.5, 0.2507]]}}, "notes_on_the_results": {"notes": ["The formation energy is relative to fcc Sr (ferromagnetic in r²SCAN, unlike the real metal; the moments lower that metal by about 8 meV per Sr atom), double hcp La and α-rhombohedral B.", "No moments survive from a start with parallel spins."]}, "run_times": {"relaxation_and_ground_state": ["The learned potential PET-MAD, first guess at the structure, which DFT may not use (14 atoms): 12 s on 4 vCPUs (AMD EPYC).", "r²SCAN single point, 4 runs (14 atoms): from 8 s (216 k-points, light settings) to 15 s (576 k-points) on 4 vCPUs (AMD EPYC), summing to 43 s.", "r²SCAN relaxation (14 atoms, 294 k-points, 6 steps): 8 s on 16 vCPUs (AMD EPYC).", "r²SCAN single point with band energies (14 atoms, 294 k-points, bands at 160 k-points): 8 s on 16 vCPUs (AMD EPYC).", "Together these used 7.9 vCPU-minutes."]}}